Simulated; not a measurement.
{"formula": "SiP2", "space_group": "Pa-3", "property": "relaxed structure and ground state", "method": {"name": "revPBE", "program": "dft", "in_general": "The crystal is relaxed with density functional theory in a plane-wave PAW code, using revPBE, a GGA functional, with spin. DFT starts from a learned potential's guess (PET-MAD or PET-OMat) where that lies near the starting structure, and from the starting structure too where the guess goes far. A few collinear magnetic orders are tried wherever a moment survives, and the relaxation keeps the starting symmetry unless such an order lowers it. All this is at 0 K, for perfectly ordered crystals, without zero-point energy, spin–orbit coupling, a Hubbard U or long-range dispersion forces."}, "values": {"volume_Å3_per_atom": 15.97, "density_g_per_cm3": 3.12, "formation_energy_eV_per_atom": -0.096, "band_gap_eV": 0.0, "magnetic_order": "none"}, "structure": {"cell": {"a": 5.766}, "sites": [["Si", "4a", 0, 0, 0], ["P", "8c", 0.3911, 0.3911, 0.3911]], "relaxed_in": "revPBE", "starting_structure": "a measured one from the Crystallography Open Database", "before_relaxation": {"space_group": "Pa-3", "cell": {"a": 5.691}, "sites": [["Si", "4a", 0, 0, 0], ["P", "8c", 0.3906, 0.3906, 0.3906]]}}, "measured": ["Measured at an unlisted temperature: a = 5.691 Å (Zeitschrift für Kristallographie 167, 1, 1984; COD 8104412). The relaxed volume is 4.0% larger. In the measured cell, the relaxed fractional coordinates put every atom within 0.01 Å of its measured place."], "notes_on_the_results": {"notes": ["Relaxed SiP₂: space group Pa-3, 12 atoms in the primitive cell, 15.97 Å³ per atom, 3.12 g/cm³", "Neighbours: Si has 6 P at 2.42 Å [SiP₆ octahedron, angles 86 to 94°]. P has 1 P at 2.18 Å and 3 Si at 2.42 Å.", "Formation energy: −0.096 eV per atom, from Si (space group Fd-3m) and black P (space group Cmce; measured enthalpies start from red P or else from white P, which lies higher).", "Magnetism: no moments survive from a start with parallel spins.", "Band gap (revPBE): none, so it is a metal. Its electrons could fill whole bands, but these overlap the next by at least 0.75 eV. The density of states at the Fermi level, averaged over about 0.1 eV, is 0.14 per eV per atom."]}, "run_times": {"this_calculation": ["revPBE single point, 4 runs (12 atoms): from 4 s (54 k-points, spin-polarised) to 6 s (432 k-points) on 4 vCPUs (AMD EPYC), summing to 19 s.", "revPBE relaxation (12 atoms, 250 k-points, 5 steps): 7 s on 4 vCPUs (AMD EPYC).", "revPBE single point with band energies (12 atoms, 250 k-points, bands at 69 k-points): 7 s on 4 vCPUs (AMD EPYC).", "Together these used 2.2 vCPU-minutes."]}}